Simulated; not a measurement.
{"formula": "K2UZrO6", "space_group": "Fm-3m", "property": "Bader charges", "method": {"name": "r²SCAN, with Bader's analysis of the density", "program": "our DFT code", "known_error": "In our tests on over 100 crystals, our DFT code's and VASP's mean charges of an element differed by 0.01 e in the median, and by about 0.3 e at most, in perchlorates, where our DFT code's match a calculation with all the electrons."}, "notes": ["A Bader charge is not an oxidation state: in a salt it's usually smaller, and in an alloy it also counts how the atoms share the space.", "Our own script averages the atoms' charges, and gives any maximum of the density on a bond between two like atoms of a non-metal or metalloid to those atoms.", "The values leave out spin–orbit coupling.", "The remaining notes are on the crystal's structure and ground state.", "Where empty 5f levels set the gap, that in r²SCAN can be far narrower than a hybrid functional's, and we haven't tested it against measurement.", "With spin–orbit coupling a gap in r²SCAN is usually too narrow, so it needn't be nearer the real one than the gap without."], "structure": {"cell": {"a": 8.379}, "sites": [["K", "8c", 0.25, 0.25, 0.25], ["U", "4a", 0, 0, 0], ["Zr", "4b", 0.5, 0.5, 0.5], ["O", "24e", 0.249, 0, 0]], "relaxed_in": "r²SCAN", "starting_structure": "a calculated one from the Alexandria database"}, "values": {"mean_charges_e": {"K": 0.85, "U": 3.0, "Zr": 2.68, "O": -1.23}, "mean_basin_volumes_Å3": {"K": 17.4, "U": 14.0, "Zr": 10.2, "O": 14.7}}, "ground_state": {"method": "r²SCAN", "program": "our DFT code", "energy_above_hull_meV_per_atom": 0, "magnetic_order": "none"}, "run_times": {"this_property": ["Our DFT code, r²SCAN single point with Bader charges (10 atoms, 7×7×7 k-mesh): 9 s on 4 vCPUs (Intel Xeon)."]}}